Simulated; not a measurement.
{"formula": "MgZr2Se4", "space_group": "P2/m", "property": "relaxed structure and formation energy", "method": {"name": "r²SCAN", "program": "dft", "known_error": "On compounds other than oxides and halides in our tests, it missed measured formation enthalpies by 0.06 eV per atom and volumes by 1.6% on average. Its competing phases and elements may have used any of our builds. Put on one zero, their energies agreed within 0.13 meV per atom in nine of ten, but about one magnetic run in fifty ended in another state."}, "notes": ["A learned potential took the relaxation's first steps, and DFT finished it. No distortion of lower symmetry was looked for, except any that an order of spins or orbitals brings, so the crystal may be unstable against one.", "The hull is built from a list of measured and predicted phases of these elements, in the same method. Most of those were relaxed by a learned potential and then loosely by DFT, which in a few left the potential's cell as it was.", "In our tests the cohesive energies of 22 transition metals missed by 0.4 eV per atom on average, and a compound carries its elements' errors in proportion.", "The states at the Fermi level are averaged over about 0.1 eV.", "A label such as Zr1 counts that element's sites, in the structure's order.", "The formation energy is relative to hcp Mg, ω-Zr (lower in r²SCAN than its usual form) and trigonal Se.", "Our list of phases has no other structure of this formula, so none was compared."], "structure": {"cell": {"a": 6.455, "b": 3.773, "c": 6.585, "beta": 90.92}, "sites": [["Mg", "1a", 0, 0, 0], ["Zr", "1c", 0, 0, 0.5], ["Zr", "1h", 0.5, 0.5, 0.5], ["Se", "2m", 0.3336, 0, 0.2519], ["Se", "2n", 0.172, 0.5, 0.7581]], "relaxed_in": "r²SCAN", "before_relaxation": {"source": "a calculated one from the Alexandria database", "space_group": "P2/m", "cell": {"a": 6.469, "b": 3.764, "c": 6.66, "beta": 90.9}, "sites": [["Mg", "1a", 0, 0, 0], ["Zr", "1c", 0, 0, 0.5], ["Zr", "1h", 0.5, 0.5, 0.5], ["Se", "2m", 0.3334, 0, 0.2504], ["Se", "2n", 0.1736, 0.5, 0.7585]]}}, "values": {"formation_energy_eV_per_atom": -1.503, "energy_above_hull_meV_per_atom": 54, "cohesive_energy_eV_per_atom": 4.82, "band_gap_eV": 0.0, "states_at_fermi_level_per_eV_per_atom": 0.41, "unenhanced_sommerfeld_coefficient_mJ_per_K2_per_mol_of_atoms": 0.96, "density_g_per_cm3": 5.41, "volume_Å3_per_atom": 22.91, "magnetic_order": "none", "dimensions_of_bonding": 3, "is_polar": false, "nearest_neighbours_Å": {"Mg–Se": 2.7, "Zr–Se": 2.71}, "neighbours": {"Mg": "6 Se (2 at 2.70 and 4 at 2.72 Å) [MgSe₆ octahedron]", "Zr1": "6 Se (2 at 2.72 and 4 at 2.76 Å) [ZrSe₆ octahedron, angles 86 to 94°]", "Zr2": "6 Se (4 at 2.71 and 2 at 2.74 Å) [ZrSe₆ octahedron, angles 86 to 94°]", "Se1": "1 Mg at 2.70 Å and 3 Zr (2 at 2.71 and 1 at 2.72 Å)", "Se2": "2 Mg at 2.72 Å and 3 Zr (1 at 2.74 and 2 at 2.76 Å)"}, "shortest_distances_of_other_pairs_Å": {"Mg–Zr": 3.29, "Zr–Zr": 3.74, "Mg–Mg": 3.77}, "lowest_mixture_of_other_formulas": [{"formula": "Zr2Se3", "space_group": "Cc", "share_of_atoms": 0.714, "formation_energy_eV_per_atom": -1.59, "structure_is_by_analogy": true}, {"formula": "MgSe", "space_group": "P6_3mc", "share_of_atoms": 0.286, "formation_energy_eV_per_atom": -1.473, "structure_is_from": "the Materials Project"}], "energy_above_that_mixture_meV_per_atom": 54}, "notes_on_the_results": {"notes": ["Through its 6 Se, Mg shares faces with 2 Zr, edges with 2 Mg, and corners with 12 Zr. Through its 6 Se, Zr1 shares faces with 2 Mg, edges with 6 Zr, and corners with 4 Mg. Through its 6 Se, Zr2 shares edges with 6 Zr, and corners with 8 Mg.", "The MgSe in the mixture lies 11 meV per atom below a measured form, which is in space group Fm-3m (COD 9008673).", "No lower state came from starting with parallel or opposed spins. The first, coarse run had moments, which died in the relaxation."]}, "run_times": {"relaxation_and_ground_state": ["The learned potential PET-MAD, first guess at the structure, which DFT may not use (7 atoms): 15 s on 4 vCPUs (Intel Xeon).", "r²SCAN single point, 6 runs (7 atoms): from 9 s (192 k-points, light settings) to 17 s (192 k-points, spin-polarised, light settings) on 4 vCPUs (AMD EPYC), summing to 82 s.", "r²SCAN single point, 5 runs: from 9 s to 13 s (both of those: 14 atoms, 96 k-points, spin-polarised, light settings) on 16 vCPUs (AMD EPYC), summing to 54 s.", "r²SCAN relaxation, 2 runs (7 atoms, 224 k-points, spin-polarised, 5 steps): 17 to 20 s each on 16 vCPUs (AMD EPYC).", "r²SCAN single point with band energies (7 atoms, 252 k-points, bands at 362 k-points): 10 s on 16 vCPUs (AMD EPYC).", "Together these used 33 vCPU-minutes."]}}